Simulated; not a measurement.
{"formula": "CsCo2InCl8", "space_group": "R-3", "property": "magnetic ordering temperature, exchange couplings and magnons", "method": {"name": "r²SCAN+U+rVV10 (U = 2.3 eV on Co) fit to collinear orders' energies, with a classical Monte Carlo", "program": "The DFT code and UppASD 6.0.2", "known_error": "On oxides and fluorides with a U it was mostly too low, and came within a quarter of the measured ordering temperature for 7 of 9 in our first test but only 1 of 11 in a second, where it gave 0.1 to 2 times the measured one, and it was far too high for a ferromagnetic iodide."}, "notes": ["These values belong to the calculated collinear order, which may well not be the real one, and another order would have others.", "The couplings are from the energies of collinear orders, with the relaxed crystal held. 12 runs were made, in cells of up to 24 atoms. The k-meshes have 16 to 32 points.", "The model leaves out anisotropy, which can hold a collinear order against a small gain.", "The Curie–Weiss temperature is much rougher than an ordering temperature, and can have the wrong sign where couplings compete.", "A coupling's neighbours are the number of such pairs that an atom of its first site has, on average.", "With the same couplings, quantum spins S would have mean-field and Curie–Weiss temperatures (S + 1)/S times as large as these classical ones.", "With a U the couplings and magnons may still be too strong. Classical spins order too low, which can hide that in the temperature.", "The remaining notes are on the crystal's structure and ground state.", "In our tests on five chlorides and bromides, the gap in r²SCAN with a U was up to 1.5 eV too narrow.", "r²SCAN+U+rVV10 can choose the wrong magnetic order, or give one to a crystal that really has none."], "caution": "Some of these results are doubtful; see the notes after them.", "structure": {"cell": {"a": 6.305, "c": 27.314}, "sites": [["Cs", "3a", 0, 0, 0], ["Co", "6c", 0, 0, 0.2452], ["In", "3b", 0, 0, 0.5], ["Cl", "6c", 0, 0, 0.3259], ["Cl", "18f", 0.017, 0.336, 0.5534]], "relaxed_in": "r²SCAN+U+rVV10 (U = 2.3 eV on Co)", "starting_structure": "a calculated one from the Alexandria database"}, "values": {"neel_temperature_K": null, "mean_field_temperature_K": null, "curie_weiss_temperature_K": -0.82, "model_keeps_the_order": false, "magnon_bandwidth_meV": null, "mean_spins_with_what_they_induce_μB": {"Co": 3.0}, "chief_couplings": [{"pair": "Co–Co", "distance_Å": 5.63, "neighbours": 3, "spins": "opposed", "J_meV": -0.16}, {"pair": "Co–Co", "distance_Å": 6.03, "neighbours": 3, "spins": "opposed", "J_meV": 0.07}, {"pair": "Co–Co", "distance_Å": 6.31, "neighbours": 6, "spins": "parallel", "J_meV": 0.01}, {"pair": "Co–Co", "distance_Å": 8.45, "neighbours": 3, "spins": "opposed", "J_meV": 0.01}, {"pair": "Co–Co", "distance_Å": 8.73, "neighbours": 3, "spins": "opposed", "J_meV": 0.0}]}, "ground_state": {"method": "r²SCAN+U+rVV10", "program": "dft", "energy_above_hull_meV_per_atom": 61, "magnetic_order": "antiferromagnetic", "kind_of_order_is_decided_in_this_method": false}, "notes_on_the_results": {"notes": ["They are fitted to E = −Σ J e·e over pairs of unit vectors, so a positive J favours parallel spins. There are 5 couplings, out to 8.7 Å, which take in those of longer bonds. The fit misses the energies by 0.00 meV per spin, where those energies span 0.67 meV per spin. One of the orders lies 0.20 meV per spin below the calculated order.", "All of one atom's couplings add up to: Co +0.32 meV. In such a sum each counts as positive where it favours this order. In the model, parallel spins lie 0.27 meV per spin above this order, with the structure held.", "Cooled in UppASD, the model ends in another collinear order, 0.20 meV per spin below this order. That gain is 55.6% of the cooled state's energy. In that state the Co–Co pairs at 6.03 Å that are opposed in this order have a mean cosine of +1.00, and the Co–Co pairs at 8.73 Å that are opposed in this order have a mean cosine of +1.00.", "In a classical Monte Carlo (UppASD) the cooled state orders at 2.0 K, against 2.8 K in mean field. Since that state isn't the collinear order that was calculated, neither of its temperatures is given as a value.", "The remaining notes are on the crystal's structure and ground state.", "The magnetic order is undecided, since the lowest states are too close to rank with confidence.", "The gap depends on the order: in r²SCAN+U+rVV10 and on the same k-points, another state, with a net moment of 6.0 μB per formula unit, has a gap that is 0.19 eV narrower."]}, "run_times": {"this_property": ["r²SCAN+U+rVV10 single point, 2 runs (12 atoms, 32 k-points, spin-polarised): 25 to 38 s each on 4 vCPUs (Intel Xeon).", "r²SCAN+U+rVV10 single point, 10 runs (24 atoms, spin-polarised): from 9 s (16 k-points) to 27 s (18 k-points) on 16 vCPUs (Intel Xeon), summing to 2.7 min.", "UppASD, classical Heisenberg Monte Carlo temperature scan with the model's ground state (2 spins and 18 couplings per cell, supercells of some thousands of spins): 37 s on 16 vCPUs (AMD EPYC).", "Together these used 57 vCPU-minutes."]}}